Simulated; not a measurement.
{"formula": "CsTlRhF6", "space_group": "P312", "property": "electric field gradients and quadrupole couplings", "method": {"name": "r²SCAN", "program": "dft", "known_error": "In our tests on 74 crystals, none a known magnet or with a U, 83 quadrupole couplings lay typically 10% from the measured ones, but small ones can be far off, and in four salts with nearly degenerate d orbitals Fe's Mössbauer splittings were mostly 1.6 to 3 times too large."}, "notes": ["The gradients are for atoms at rest. Vzz is the tensor's principal value of largest size. A coupling is the size of eQVzz/h, for the isotope's tabulated quadrupole moment Q (Stone, IAEA, INDC(NDS)-0833, 2021).", "Spin–orbit coupling is left out, which can move the gradients at and beside Tl. In our tests it moved some heavy elements' by next to nothing, and Bi's in Bi₂Se₃ by over half.", "We haven't compared a gradient at Tl with measurement, so the known error doesn't cover it.", "The gradients are those of the magnetic state, whose order, uneven filling of the orbitals or slight distortion can give a site a gradient or an asymmetry that the structure's symmetry forbids. Where it makes a site's atoms differ, the largest is given. An NQR line leaves out the hyperfine field of that order, which would split it.", "The remaining notes are on the crystal's structure and ground state.", "The magnetic orders were compared without spin–orbit coupling, which is strong on Rh, and can change which is lowest.", "r²SCAN can choose the wrong magnetic order, or give one to a crystal that really has none."], "caution": "The crystal's structure or ground state is in some doubt; see the notes after the results.", "structure": {"cell": {"a": 6.274, "c": 5.856}, "sites": [["Cs", "1a", 0, 0, 0], ["Tl", "1d", "1/3", "2/3", 0.5], ["Rh", "1f", "2/3", "1/3", 0.5], ["F", "6l", 0.4126, 0.0786, 0.6866]], "relaxed_in": "r²SCAN", "starting_structure": "a calculated one from the Alexandria database"}, "values": {"sites": {"Cs": {"Vzz_1e21_V_per_m2": -2.56, "asymmetry": 0.0, "Vzz_axis": "along c", "isotope": "133Cs", "quadrupole_coupling_size_MHz": 0.212, "highest_NQR_line_MHz": 0.045}, "Tl": {"Vzz_1e21_V_per_m2": 13.8, "asymmetry": 0.0}, "Rh": {"Vzz_1e21_V_per_m2": 0.198, "asymmetry": 0.0}, "F": {"Vzz_1e21_V_per_m2": 14.5, "asymmetry": 0.37}}}, "ground_state": {"method": "r²SCAN", "program": "dft", "energy_above_hull_meV_per_atom": 60, "magnetic_order": "antiferromagnetic", "kind_of_order_is_decided_in_this_method": false}, "notes_on_the_results": {"notes": ["The remaining notes are on the crystal's structure and ground state.", "The magnetic order is undecided, since the lowest states are too close to rank with confidence.", "The gap depends on the order: in r²SCAN and on the same k-points, another state, with a net moment of 1.0 μB per formula unit, has a gap that is 0.08 eV narrower.", "Without a U, the gap in r²SCAN of a compound with moments on an open d shell can be several times too narrow."]}, "run_times": {"this_property": ["r²SCAN single point with electric field gradients (18 atoms, 144 k-points, spin-polarised): 41 s on 16 vCPUs (Intel Xeon)."]}}